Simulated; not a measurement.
{"reaction": "[Cr(H₂O)₆]³⁺ + NH₂OH ⇌ [Cr(NH₂OH)(H₂O)₅]³⁺ + H₂O", "what": "Binding of NH₂OH, to give Cr(III) with 1 × hydroxylamine, at a net charge of +3", "ligand": {"name": "hydroxylamine", "as_a_neutral_molecule": "NH₂OH", "SMILES_without_its_movable_protons,_and_with_its_donors_numbered": "[NH2:1][O-:2]"}, "about": "An equilibrium in water at 25 °C and infinite dilution, of the sort that decides what wet etches, cleans and polishes dissolve and keep in solution. A complex here has one central atom, and is given in its lowest form found, with whatever number of bound waters that has. Ions and ligands are crossed to fill series, so many of these species would really precipitate, polymerise or react further, or form too slowly to be seen, and none of that is considered.", "series": ["Binding of NH₂OH, to give M(III) with 1 × hydroxylamine, at a net charge of +3", "Binding of L, with a charge of 0, to give Cr(III) with 1 × L, at a net charge of +3", "Binding of NH₂OH, to give Cr(III) with n × hydroxylamine, at a net charge of +3"], "method": {"solvent": "There are two models of the water, both inside a continuum. The fuller one gives each solute 12 explicit outer waters, beyond any that are bound to its centre. The other has no outer waters. The continuum has no hydrogen bonds, and hydrates small or highly charged ions too weakly, so without outer waters a reaction that neutralises charge is often too favourable by many powers of ten.", "structures": "The learned potential OrbMol-v2, with a cheap continuum and corrections from DFT, searched the number of bound waters, the donors, the protons' places, the shape and the conformation. The lowest forms were then relaxed in B3LYP-D4 by PySCF, in C-PCM water with SMD's radii, with def2-SVP on H to F, def2-TZVP on heavier atoms (less the main groups' f functions), and diffuse functions on N, chalcogens and halogens. They were ranked by their free energy in ωB97M-V, the main method, less 8 kJ/mol for each bound water, which is our estimate of its gain from outer waters. The lowest was given outer waters, as were any close second and any likely form with one or two more bound waters, which may last only among outer ones. The lowest of those was then taken, by that method and the potential's vibrations, or by DFT's own where those were in doubt. It's used in every method. The model with no outer waters uses the form from which that cluster was begun, which needn't be its own lowest. Except under its clusters, a species is described below as it is with no outer waters.", "outer_waters": "The learned potential searched about 250 arrangements of the outer waters on that form, and B3LYP-D4 relaxed the whole of the likeliest cluster in which the solute keeps its protons and ligands. Its vibrations are from one-sided differences of DFT's forces, less the potential's estimate of their anharmonic error. A solute X has the chemical potential of X(H₂O)₁₂, less that of (H₂O)₁₂ at a twelfth of the liquid's concentration. One minimum so stands for the liquid's many arrangements. Bound waters may come off as it relaxes, which leaves more than 12 outer ones, and those further ones are subtracted at water's own chemical potential. The solute's conformation isn't searched again among the waters, so it may keep an inner hydrogen bond that they would really open. A free ligand, or an ion with only water's ligands, usually has the mean of two or three independent searches. Any CCSD(T) value with outer waters is ωB97M-V's, plus what CCSD(T) changes in the reaction without them, in which each proton is for this counted as H₃O⁺ less H₂O. There is none if a species has another form among the waters.", "free_energies": "All methods share the terms for nuclear motion: a rigid rotor with B3LYP-D4's unscaled harmonic vibrations, from differences of its forces, with Grimme's free-rotor entropy for modes under about 100 cm⁻¹. Small imaginary wavenumbers, which waters' nearly free turns often give, count as real. The terms include the spin's multiplicity and the symmetry number, which for a complex and its clusters is that of its donors on the nearest ideal polyhedron, halved if it's chiral and its ligand isn't. A linear complex has the whole molecule's, if that is larger. Other forms, conformers and orbital degeneracy aren't counted. Solutes are at 1 mol/L, and water is the pure liquid.", "energies": "Final energies are single points by PySCF, in the def2-TZVPD basis with density fitting, in SMD's continuum of water at 25 °C, with SMD18's radii for Br and I and at least 2 Å for each metal. Elements past Kr have def2's scalar-relativistic core potentials, and there is no other relativity, no spin–orbit coupling and no counterpoise correction. The second continuum is C-PCM, with 1.2 times the van der Waals radii (1.32 Å for H, and at least 2.4 Å for metals) and no surface tensions. The values in a vacuum are on the same structures. There most ions with two or more negative charges don't bind their last electrons, which only the basis holds in. Open shells are unrestricted. Several fillings of the centre's open shell were tried where its levels lie close.", "water": "With outer waters, a water molecule's chemical potential is the step from (H₂O)₁₂ to (H₂O)₁₃, by the means of about 16 searches of each. Without them, it's that of one molecule in the continuum, at 55.34 mol/L.", "properties": "Charges, spins and Wiberg's bond orders are of ωB97M-V's orbitals in SMD, in intrinsic atomic orbitals that are built on the free atoms' Hartree–Fock orbitals. The frontier levels are that calculation's too, where the lowest empty one is often a diffuse state, and the dipole is about the centre of mass.", "tests": "Of 464 species that were searched again with twice the starts, 13 came out over 14 kJ/mol lower with outer waters, which is 2.5 powers of ten in a constant, and 13 as much higher. The largest fall was 25 kJ/mol. Of 925 searches of outer waters on ions that had several, 1 ended over 25 kJ/mol above their middle one, or the lower of two. Such a stray is left out, but wouldn't be noticed in a complex with a ligand, which nearly always has only one. In 189 reactions with no outer waters, ωB97M-V/def2-QZVPPD was 2.9 kJ/mol from the main method on average (4.2% of their free energies' mean size). In 189 reactions with no outer waters, ωB97M-V by Psi4 was 0.9 kJ/mol from the main method on average (1.3% of their free energies' mean size).", "runs": "The runs below include those on rival forms, whose warnings needn't apply to the forms that are used."}, "results": [{"model": "with 12 outer waters", "equation": "[Cr(H₂O)₆]³⁺ + NH₂OH ⇌ [Cr(NH₂OH)(H₂O)₅]³⁺ + H₂O", "known_error": "Against 553 binding constants that were measured, or follow from measured constants, ωB97M-V's values with 12 outer waters were 2.5 powers of ten off on average (50% of their mean size), with a mean error of +1.8. The other methods' average misses were: PBE0-D3(BJ) 3.3, r²SCAN-D4 2.9, CCSD(T) 2.5 (on 131). Between like-charged cases that differ only in the ion or the ligand, the 2741 changes were off by 67% of their measured mean size, and 92% of the 1754 of a power of ten or more had the right sign. Within one oxidation state, the 2708 changes were off by 67% of their measured mean size, and 92% of the 1736 of a power of ten or more had the right sign. The check of ωB97M-V, whose marks were 2 powers of ten, 50% and 85%, was missed. For the 270 with a ligand that we class, like this one, as binding by one donor, the mean error was +0.3, with a standard deviation of 1.9. For the 16 with this ion, the mean error was +0.8, with a standard deviation of 3.0. Too few have this case's charges or this ligand to give an error for those.", "scatter": "Independent searches of one solute's outer waters scatter by about 6 kJ/mol, which here is a standard deviation of about 1.3 in the value.", "log₁₀ K of binding": {"ωB97M-V": 5.0, "PBE0-D3(BJ)": 4.8, "r²SCAN-D4": 5.0}, "agreement": "The 3 methods agree in sign, and span 0.2, or 4% of ωB97M-V's value. They share the structures and the model of the water, whose errors aren't in that spread."}, {"model": "with no outer waters", "equation": "[Cr(H₂O)₆]³⁺ + NH₂OH ⇌ [Cr(NH₂OH)(H₂O)₅]³⁺ + H₂O", "known_error": "Against 553 binding constants that were measured, or follow from measured constants, ωB97M-V's values with no outer waters were 9.3 powers of ten off on average (185% of their mean size), with a mean error of +9.3. The other methods' average misses were: PBE0-D3(BJ) 10.0, r²SCAN-D4 10.1, LC-ωPBE-D3(BJ) 10.4, CCSD(T) 9.1 (on 188). Between like-charged cases that differ only in the ion or the ligand, the 2741 changes were off by 121% of their measured mean size, and 93% of the 1754 of a power of ten or more had the right sign. Within one oxidation state, the 2708 changes were off by 120% of their measured mean size, and 93% of the 1736 of a power of ten or more had the right sign. The check of ωB97M-V, whose marks were 2 powers of ten, 50% and 85%, was missed. For the 270 with a ligand that we class, like this one, as binding by one donor, the mean error was +6.9, with a standard deviation of 5.1. For the 16 with this ion, the mean error was +14.1, with a standard deviation of 9.2. Too few have this case's charges or this ligand to give an error for those.", "log₁₀ K of binding": {"ωB97M-V": 6.8, "PBE0-D3(BJ)": 8.0, "r²SCAN-D4": 8.5, "LC-ωPBE-D3(BJ)": 7.7}, "agreement": "The 4 methods agree in sign, and span 1.7, or 25% of ωB97M-V's value. They share the structures and the model of the water, whose errors aren't in that spread.", "in_another_continuum": {"ωB97M-V in C-PCM": 9.6}}], "free_energy's_parts_kJ_per_mol": {"ωB97M-V energy in a vacuum": -123.7, "ωB97M-V SMD solvation": 70.5, "B3LYP-D4 nuclear motion, with spin and symmetry": 14.4, "total with no outer waters": -38.9, "ωB97M-V change to the model with outer waters": 10.4, "total with 12 outer waters": -28.5}, "species": [{"species": "[Cr(H₂O)₆]³⁺", "spin": "quartet", "spins_tried": ["quartet"], "ωB97M-V_⟨S²⟩": 3.763, "coordination_number": 6, "shape": "octahedral", "bonds_to_the_centre": [{"donor": "H₂O", "B3LYP-D4_lengths_Å": [1.988, 1.991, 1.991, 1.993, 1.995, 1.996], "ωB97M-V_bond_orders": [0.37, 0.37, 0.37, 0.37, 0.36, 0.36]}], "ωB97M-V_charges_e": {"Cr": 1.64, "H₂O, on average": 0.23}, "ωB97M-V_spin_on_the_centre": 2.94, "most_positive_proton": {"on": "O", "ωB97M-V_charge_e": 0.457, "B3LYP-D4_bond_length_Å": 0.974}, "ωB97M-V_levels_eV": {"highest filled": -12.449, "lowest empty": -0.584}, "ωB97M-V_dipole_D": 4.31, "ωB97M-V_SMD_solvation_energy_kJ_per_mol": -1988.0, "B3LYP-D4_zero_point_energy_kJ_per_mol": 400.4, "symmetry_number": 24, "searched": {"relaxations by the learned potential": 264, "constitutions ranked by DFT": 5, "forms that DFT began to relax": 3}, "its_clusters_with_outer_waters": [{"hydrogen_bonds_given_to_the_outer_waters": 12, "hydrogen_bonds_taken_from_them": 3, "ωB97M-V_charge_on_them_e": 1.01, "B3LYP-D4_bonds_to_the_centre_Å": {"H₂O": [1.98, 1.987, 1.99, 2.017, 2.017, 2.024]}, "ωB97M-V_chemical_potential_less_that_with_no_outer_waters_kJ_per_mol": -96.3}, {"hydrogen_bonds_given_to_the_outer_waters": 12, "hydrogen_bonds_taken_from_them": 2, "ωB97M-V_charge_on_them_e": 1.02, "B3LYP-D4_bonds_to_the_centre_Å": {"H₂O": [1.986, 1.995, 1.997, 2.0, 2.007, 2.009]}, "ωB97M-V_chemical_potential_less_that_with_no_outer_waters_kJ_per_mol": -104.4}, {"hydrogen_bonds_given_to_the_outer_waters": 12, "hydrogen_bonds_taken_from_them": 2, "ωB97M-V_charge_on_them_e": 1.03, "B3LYP-D4_bonds_to_the_centre_Å": {"H₂O": [1.986, 1.988, 1.999, 2.001, 2.006, 2.012]}, "ωB97M-V_chemical_potential_less_that_with_no_outer_waters_kJ_per_mol": -103.5}]}, {"species": "NH₂OH", "spin": "singlet", "the_ligands'_movable_protons_are_on": {"O on N": 1}, "most_positive_proton": {"on": "O", "ωB97M-V_charge_e": 0.421, "B3LYP-D4_bond_length_Å": 0.969}, "ωB97M-V_most_negative_donor's_charge_e": -0.55, "ωB97M-V_levels_eV": {"highest filled": -10.035, "lowest empty": 1.509}, "ωB97M-V_dipole_D": 0.78, "ωB97M-V_SMD_solvation_energy_kJ_per_mol": -21.9, "B3LYP-D4_zero_point_energy_kJ_per_mol": 104.1, "symmetry_number": 1, "searched": {"relaxations by the learned potential": 132, "constitutions ranked by DFT": 2, "forms that DFT began to relax": 3}, "its_clusters_with_outer_waters": [{"hydrogen_bonds_given_to_the_outer_waters": 2, "hydrogen_bonds_taken_from_them": 2, "ωB97M-V_charge_on_them_e": -0.06, "ωB97M-V_chemical_potential_less_that_with_no_outer_waters_kJ_per_mol": 6.5}, {"hydrogen_bonds_given_to_the_outer_waters": 2, "hydrogen_bonds_taken_from_them": 2, "ωB97M-V_charge_on_them_e": -0.05, "ωB97M-V_chemical_potential_less_that_with_no_outer_waters_kJ_per_mol": 9.8}, {"hydrogen_bonds_given_to_the_outer_waters": 1, "hydrogen_bonds_taken_from_them": 2, "ωB97M-V_charge_on_them_e": -0.06, "ωB97M-V_chemical_potential_less_that_with_no_outer_waters_kJ_per_mol": 15.2}]}, {"species": "[Cr(NH₂OH)(H₂O)₅]³⁺", "spin": "quartet", "spins_tried": ["quartet"], "ωB97M-V_⟨S²⟩": 3.765, "coordination_number": 6, "shape": "octahedral", "opposite_each_other": ["H₂O and H₂O", "H₂O and H₂O", "H₂O and O on N of NH₂OH"], "bonds_to_the_centre": [{"donor": "O on N of NH₂OH", "B3LYP-D4_lengths_Å": [1.909], "ωB97M-V_bond_orders": [0.57]}, {"donor": "H₂O", "B3LYP-D4_lengths_Å": [2.002, 2.004, 2.008, 2.009, 2.032], "ωB97M-V_bond_orders": [0.35, 0.35, 0.34, 0.35, 0.3]}], "ωB97M-V_charges_e": {"Cr": 1.59, "NH₂OH": 0.35, "H₂O, on average": 0.21}, "ωB97M-V_spin_on_the_centre": 2.92, "the_ligands'_movable_protons_are_on": {"amine N": 1}, "most_positive_proton": {"on": "O", "ωB97M-V_charge_e": 0.458, "B3LYP-D4_bond_length_Å": 0.975}, "ωB97M-V_levels_eV": {"highest filled": -11.084, "lowest empty": -0.303}, "ωB97M-V_dipole_D": 8.21, "ωB97M-V_SMD_solvation_energy_kJ_per_mol": -1908.6, "B3LYP-D4_zero_point_energy_kJ_per_mol": 449.8, "symmetry_number": 4, "searched": {"relaxations by the learned potential": 528, "constitutions ranked by DFT": 29, "forms that DFT began to relax": 6}, "B3LYP-D4_harmonic_wavenumbers_cm⁻¹": "44i 42 115 122 132 135 152 154 165 185 186 191 197 213 219 277 305 383 387 417 428 443 462 477 483 494 514 529 696 712 729 732 757 1074 1195 1207 1528 1575 1579 1579 1581 1586 1588 1590 3317 3410 3450 3699 3708 3711 3714 3720 3772 3785 3785 3788 3794", "B3LYP-D4_atoms_Å": "Cr 0.000 0.000 0.000; N -2.834 -0.047 -0.576; O -1.660 0.688 -0.645; H -3.552 0.485 -0.060; H -2.690 -0.954 -0.094; O 0.913 1.682 -0.611; O 1.798 -0.640 0.695; O -0.875 -1.694 0.629; O -0.305 0.859 1.785; O 0.390 -0.830 -1.780; H 0.979 -1.604 -1.810; H -1.223 1.038 2.053; H 0.909 1.868 -1.567; H 2.598 -0.268 0.283; H -0.629 -2.527 0.188; H -3.190 -0.238 -1.526; H -0.892 -1.870 1.588; H 1.944 -1.598 0.782; H 0.157 0.490 2.558; H 0.660 2.509 -0.163; H -0.366 -1.018 -2.365", "its_clusters_with_outer_waters": [{"hydrogen_bonds_given_to_the_outer_waters": 12, "hydrogen_bonds_taken_from_them": 2, "ωB97M-V_charge_on_them_e": 0.87, "B3LYP-D4_bonds_to_the_centre_Å": {"O on N of NH₂OH": [1.943], "H₂O": [1.99, 2.008, 2.01, 2.016, 2.018]}, "ωB97M-V_chemical_potential_less_that_with_no_outer_waters_kJ_per_mol": -89.6}], "the_first_cluster's_B3LYP-D4_atoms_Å": "Cr 0.000 0.000 0.000; N -2.879 0.018 -0.275; O -1.701 0.630 -0.695; H -3.322 0.595 0.463; H -2.671 -0.913 0.127; O 0.871 1.599 -0.846; O 1.786 -0.591 0.729; O -0.897 -1.640 0.739; O -0.298 0.997 1.697; O 0.379 -0.992 -1.713; H 0.429 -1.971 -1.589; H -1.216 1.342 1.879; H 0.525 1.812 -1.773; H 2.561 -0.277 0.190; H -0.668 -2.447 0.211; H -3.501 -0.092 -1.107; H -0.666 -1.878 1.697; H 1.915 -1.555 0.940; H 0.105 0.677 2.546; H 0.823 2.446 -0.324; H -0.268 -0.815 -2.454; O -1.298 -0.329 -3.673; H -2.258 -0.336 -3.441; H -1.222 -0.757 -4.539; O 0.632 3.924 0.469; H 1.183 4.662 0.163; H 0.759 3.887 1.431; O -2.035 3.381 -0.370; H -1.868 2.452 -0.646; H -1.151 3.708 -0.109; O -3.941 -0.254 -2.867; H -4.425 0.502 -3.239; H -4.479 -1.031 -3.091; O -0.034 2.086 -3.254; H -0.687 2.803 -3.223; H -0.548 1.276 -3.486; O -0.081 -2.348 3.104; H -0.674 -2.835 3.728; H 0.228 -1.536 3.565; O 1.897 -3.181 1.426; H 1.254 -3.064 2.168; H 2.697 -3.572 1.807; O 0.799 0.113 3.991; H 1.763 0.221 4.042; H 0.452 0.508 4.807; O 3.526 0.577 -0.923; H 2.773 1.182 -1.080; H 4.221 1.128 -0.533; O 0.318 -3.522 -0.765; H 0.999 -3.652 -0.065; H 0.072 -4.398 -1.098; O -2.780 1.967 1.849; H -3.168 2.386 2.632; H -2.641 2.683 1.181; O -1.703 -3.695 4.840; H -1.583 -4.658 4.813; H -2.649 -3.561 4.668"}], "run_times": ["a search by a learned potential (OrbMol-v2, with a cheap continuum), with single points by B3LYP-D4 in C-PCM water in PySCF, 4 runs (3 to 24 atoms): 18 to 347 s each on 8 vCPUs (AMD EPYC).", "relaxation of the likeliest forms by B3LYP-D4 in C-PCM water, in PySCF, 2 runs (19 to 21 atoms): 389 to 407 s each on 8 vCPUs (AMD EPYC, Intel Xeon).", "a search by a learned potential (OrbMol-v2, with a cheap continuum), with single points and forces by B3LYP-D4 in C-PCM water in PySCF, 3 runs (19 to 24 atoms): 285 to 538 s each on 8 vCPUs (AMD EPYC, Intel Xeon).", "relaxation of the likeliest forms by B3LYP-D4 in C-PCM water, in PySCF, 2 runs (3 to 5 atoms): 17 to 33 s each on 4 vCPUs (AMD EPYC).", "vibrations by B3LYP-D4 in C-PCM water, in PySCF, 2 runs (3 to 5 atoms): 5 to 11 s each on 4 vCPUs (AMD EPYC).", "def2-TZVPD single points in PySCF, in four functionals in SMD water, and in ωB97M-V also in C-PCM and a vacuum, 9 runs (3 to 21 atoms): 11 to 665 s each on 4 vCPUs (AMD EPYC).", "vibrations by B3LYP-D4 in C-PCM water, in PySCF, 2 runs (19 to 21 atoms): 349 to 537 s each on 16 vCPUs (AMD EPYC).", "a search of outer waters by a learned potential (OrbMol-v2, with a cheap continuum), 7 runs (41 to 57 atoms): 557 to 1,073 s each on 32 vCPUs (AMD EPYC, Intel Xeon).", "relaxation with outer waters by B3LYP-D4 in C-PCM water, in PySCF, 7 runs (41 to 57 atoms): 406 to 1,339 s each on 16 vCPUs (AMD EPYC, Intel Xeon).", "vibrations with outer waters by B3LYP-D4 in C-PCM water, in PySCF, 16 runs (41 to 57 atoms): 809 to 2,544 s each on 32 vCPUs (AMD EPYC, Intel Xeon).", "def2-TZVPD single points in PySCF, in three functionals in SMD water, 3 runs (55 atoms): 1,394 to 2,023 s each on 16 vCPUs (AMD EPYC, Intel Xeon).", "def2-TZVPD single points in PySCF, in three functionals in SMD water, 3 runs (41 atoms): 702 to 901 s each on 8 vCPUs (AMD EPYC, Intel Xeon).", "def2-TZVPD single points in PySCF, in three functionals in SMD water (57 atoms): 1,071 s on 32 vCPUs (AMD EPYC)."]}